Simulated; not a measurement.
{"formula": "Ti4CAs2", "space_group": "Pbam", "property": "magnetic ground state among collinear orders", "method": {"name": "r²SCAN", "program": "dft", "known_error": "On metals with no moment on V to Ni or in an f shell in our tests, it told rightly whether a magnet has a net moment or is an antiferromagnet in 4 of 7, gave moments to 7 of 18 that have no magnetic order, and made weak magnets' moments several times too large. Its competing phases and elements may have used any of our builds. Put on one zero, their energies agreed within 0.13 meV per atom in nine of ten, but about one magnetic run in fifty ended in another state."}, "notes": ["The moments are spins alone, and a site's is that within a sphere whose radius is about 0.4 of its atom's shortest bond.", "A label such as Ti1 counts that element's sites, in the structure's order.", "The polarisation is averaged over about 0.1 eV."], "caution": "Some of these results are doubtful; see the notes after them.", "structure": {"cell": {"a": 6.406, "b": 9.81, "c": 3.41}, "sites": [["Ti", "4g", 0.124, 0.191, 0], ["Ti", "4h", 0.1968, 0.9401, 0.5], ["C", "2a", 0, 0, 0], ["As", "4h", 0.0762, 0.6667, 0.5]], "relaxed_in": "r²SCAN", "starting_structure": "a calculated one from the Alexandria database"}, "values": {"magnetic_order": "ferromagnetic", "kind_of_order_is_decided_in_this_method": false, "net_moment_μB_per_formula_unit": 0.86, "magnetisation_T": 0.094, "site_moments_μB": {"Ti1": 0.09, "Ti2": 0.17}, "spin_polarisation_at_fermi_level_percent": 1, "list_of_orders": [{"order": "parallel spins", "energy_meV_per_magnetic_atom": 0}, {"order": "no moments", "energy_meV_per_magnetic_atom": 0.9}]}, "ground_state": {"method": "r²SCAN", "program": "dft", "energy_above_hull_meV_per_atom": 52}, "notes_on_the_results": {"notes": ["By their coarse meshes of k-points, the list's energies can be several meV off.", "The magnetic order is undecided, since the lowest states are too close to rank with confidence. One of them has no moments, and the values are for another. DFT often gives a metal weak moments that the real one lacks, so this one's may not be real.", "No state is clearly lower than this one, of those found from 15 collinear starts. The list's distances and energies, per Ti, are from rougher runs with fewer k-points, on the structure relaxed from parallel spins. With the two compared states relaxed and with the full k-points, the best other state lies 1.3 meV per Ti higher. One rougher run, whose opposed spins are slight within the atomic spheres, ended 1.0 meV per Ti above parallel spins, and isn't counted among the other states."]}}